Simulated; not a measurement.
{"material": "amorphous SiO₂/largely crystalline HfO₂ with an oxide layer of 75% Yb and 25% Ba", "family": "dipole layers between amorphous silica and largely crystalline hafnia", "design": {"dopant": "Ba", "codopant": "Yb", "share": 75}, "added_cations_1e14_per_cm2": {"Ba": 1.81, "Yb": 5.44}, "method": "Learned potentials made this structure. NEP89 quenched the two films, and PET-MAD relaxed them, and then, with every mass set to 25 u, melted the middle of the stack at 5000 K, held it at 3200 K for 4.5 ps, cooled it to 1400 K in 9 ps and then to 100 K, and relaxed it. r²SCAN in VASP at 420 eV (PAW, Γ point, dipole correction) then relaxed it for up to 12 steps, towards 0.12 eV/Å. Atoms tagged 0 stayed where the potentials put them, and those tagged 2 moved as one body. A threshold shift is the vacuum step of a blank, which is the same stack with a layer of HfO₂, less this stack's. The learned potential is poor for open 4f shells, so it melted Lu in place of Yb, and only the DFT relaxation tells the two apart. There Yb is trivalent, with its 4f electrons held in the core, so their levels are left out of the gap. Our DFT code has no PAW file of Eu, Gd or Yb with 4f in the core, so VASP calculated these cells. The undoped ones are our DFT code's.", "check_against_measurements": "This method missed its check: for six elements, differences between mean shifts were 0.32 V off, where 0.25 was allowed and predicting no change gives 0.44. That supports a large change's direction, and not its size. The other quantities are unchecked. No measured shift was compared for Ba. No measured shift was compared for Yb.", "limits": "There is no silicon channel, gate metal or fixed charge, and the layer was put at the interface by hand. The potentials have no explicit long-range electrostatics. PET-MAD's energies favour large dipoles more than r²SCAN's do, so it probably exaggerates differences between layers. The slab's free faces can set its gap. The melt's height is fixed by an assumed volume for each oxide, which the added thickness mostly repeats.", "note": "This is one small glass. Its step scatters from glass to glass by 0.6 to 1.2 V, depending on the layer, so only the mean of many is a prediction. A state's shares are of its weight inside VASP's PAW spheres, and another division would give other shares.", "zero_of_the_shifts": "The blank only adds HfO₂ to HfO₂, which should shift nothing, yet its vacuum step lies 0.26 ± 0.05 V from that of the stack with no layer, for an unknown cause. So the zero of these shifts is unsure by about that much, and those from the blank were mostly more negative than the measured ones.", "threshold_shift_of_all_cells_V": {"mean": -0.688, "standard_error": 0.084, "cells": 128, "mean_from_the_stack_with_no_layer": -0.423}, "r2SCAN": {"vacuum_step_hafnia_less_silica_eV": 0.877, "slab_gap_eV": 2.801, "highest_filled_state_shares": {"O": 0.94, "Si": 0.0, "Hf": 0.06, "Yb": 0.0, "Ba": 0.0}, "lowest_empty_state_shares": {"O": 0.57, "Si": 0.33, "Hf": 0.0, "Yb": 0.09, "Ba": 0.0}, "threshold_shift_V": -2.167, "largest_force_left_eV_per_angstrom": 0.243, "dopants": {"Ba": {"effective_coordination_number": 6.68, "oxygen_bond_angstrom": 2.81, "share_of_its_oxygens_on_Si": 0.25, "share_of_its_oxygens_on_Hf": 0.81}, "Yb": {"effective_coordination_number": 4.47, "oxygen_bond_angstrom": 2.159, "share_of_its_oxygens_on_Si": 0.35, "share_of_its_oxygens_on_Hf": 0.65}}, "Si_O_Si_bridges": 43, "oxygens_on_one_Si": 9, "O_O_bonds": 0}, "structure_from_the_learned_potentials": {"cell_angstrom": [10.5, 10.5, 29.0], "elements": "O O O Si O Si Si Si Si O O O Si O O Si O O Si O Si O O Si O Si O Si O Si O O O O O Si O O Si O Si O O O O O O Si O O O O O O O Si O Si Si Si Si O Si O O O O O Si O O O O Hf O Hf Hf O O O O O O O O O Hf Hf O O O Hf O Hf O O O O Hf O Hf O O O Hf O Hf Hf O O O O Hf Hf Hf O Hf Hf O Hf O O O Hf Hf Hf O O O Hf O Hf O O O O O O O O Hf O O O Yb O O O Ba Yb O Yb O O Yb O Yb Ba O O Yb O O", "tags": "1010011110010111110000110000100011111101010100100001000111101011010101002212212212222111212111222221221121112122122111121111221212211121211112221111111111111111111", "positions_angstrom": [[2.34, 4.286, 10.304], [8.64, 5.703, 7.428], [1.99, 9.768, 9.06], [5.654, 4.928, 6.618], [6.681, 10.021, 8.727], [6.147, 1.028, 8.97], [9.952, 3.361, 11.186], [0.9, 6.782, 11.444], [1.291, 4.592, 9.052], [6.353, 4.644, 8.064], [8.553, 8.902, 7.309], [9.009, 4.097, 12.258], [1.719, 0.686, 8.408], [7.759, 0.044, 11.768], [2.101, 7.638, 14.865], [8.424, 0.804, 10.561], [3.995, 9.556, 14.976], [0.888, 3.097, 11.988], [2.967, 1.622, 5.839], [2.766, 3.223, 5.528], [8.082, 9.222, 8.807], [2.188, 3.916, 7.897], [4.852, 7.686, 12.469], [2.083, 2.75, 10.902], [8.873, 7.211, 5.28], [7.969, 4.474, 8.274], [9.904, 9.843, 5.268], [2.728, 4.519, 6.482], [7.372, 6.778, 11.787], [0.227, 0.651, 5.809], [0.451, 7.987, 6.65], [4.494, 1.259, 5.346], [1.645, 1.744, 9.686], [7.375, 1.764, 9.72], [8.102, 5.069, 9.822], [2.667, 8.353, 9.293], [9.559, 1.837, 10.963], [8.0, 7.769, 9.519], [8.563, 2.838, 5.886], [3.256, 2.08, 11.771], [8.208, 5.837, 5.857], [4.858, 1.195, 9.926], [2.876, 1.287, 7.434], [5.715, 2.355, 12.324], [8.455, 3.114, 7.5], [5.592, 3.574, 5.752], [9.863, 6.674, 11.099], [9.53, 8.482, 6.096], [0.432, 0.506, 7.425], [6.58, 5.996, 5.809], [1.726, 0.815, 5.147], [1.686, 7.532, 10.314], [4.114, 5.325, 6.743], [0.811, 6.047, 8.436], [7.326, 1.817, 5.471], [8.312, 6.549, 10.513], [4.76, 10.389, 12.138], [2.547, 9.122, 14.426], [4.041, 8.962, 11.868], [1.43, 6.865, 7.184], [4.742, 1.399, 11.522], [1.761, 5.754, 6.033], [6.336, 7.141, 12.99], [10.408, 4.001, 9.72], [8.563, 4.352, 5.201], [1.578, 6.104, 12.64], [5.712, 1.647, 7.585], [3.946, 8.627, 10.252], [5.797, 2.002, 6.014], [9.113, 10.204, 9.562], [2.737, 7.598, 7.814], [9.898, 2.016, 5.505], [8.214, 2.942, 22.039], [9.688, 9.941, 23.424], [4.093, 5.035, 17.758], [9.689, 2.941, 23.424], [1.85, 8.191, 22.321], [0.839, 10.281, 17.636], [0.483, 4.689, 23.792], [2.963, 6.441, 22.036], [8.883, 3.316, 19.353], [5.684, 6.443, 21.842], [8.542, 1.192, 23.852], [3.291, 4.691, 23.85], [8.212, 6.444, 22.04], [4.807, 6.863, 15.64], [6.824, 2.939, 19.42], [0.57, 6.48, 19.551], [0.483, 8.192, 23.795], [0.599, 3.453, 17.922], [5.683, 9.941, 21.843], [3.614, 1.694, 18.944], [2.69, 4.588, 15.211], [9.235, 4.194, 17.471], [0.437, 2.94, 21.836], [5.731, 1.191, 23.799], [2.965, 2.941, 22.036], [8.543, 8.193, 23.853], [4.437, 2.94, 23.426], [9.033, 2.16, 16.632], [7.1, 1.192, 22.328], [3.29, 1.192, 23.849], [4.314, 10.357, 19.067], [9.272, 10.015, 15.227], [7.102, 4.692, 22.326], [5.886, 5.681, 13.514], [7.736, 7.422, 18.54], [0.408, 9.81, 19.514], [0.434, 9.94, 21.837], [9.25, 5.904, 18.617], [0.435, 6.442, 21.837], [8.544, 4.694, 23.852], [6.202, 10.079, 19.424], [7.098, 8.192, 22.329], [1.852, 4.689, 22.321], [1.936, 1.382, 20.051], [2.324, 4.445, 17.132], [0.086, 0.713, 16.059], [6.987, 8.346, 20.193], [4.434, 9.941, 23.427], [1.594, 8.149, 20.146], [1.374, 6.172, 17.755], [1.47, 4.713, 20.175], [5.833, 5.514, 16.695], [1.851, 1.192, 22.32], [9.688, 6.442, 23.424], [7.453, 6.801, 16.56], [5.732, 4.69, 23.796], [9.692, 8.316, 18.979], [4.435, 6.44, 23.426], [5.686, 2.94, 21.842], [7.028, 2.117, 16.205], [7.086, 1.142, 20.27], [6.77, 4.744, 20.272], [3.29, 8.191, 23.848], [6.186, 1.509, 17.937], [0.482, 1.192, 23.792], [5.925, 6.488, 18.522], [6.88, 9.165, 17.74], [9.855, 0.927, 19.79], [0.213, 2.685, 19.796], [2.962, 9.941, 22.037], [8.211, 9.942, 22.04], [5.73, 8.191, 23.802], [7.789, 10.498, 13.84], [7.16, 3.945, 17.517], [8.161, 2.264, 14.172], [0.894, 2.231, 15.06], [3.462, 1.802, 14.792], [6.866, 3.758, 13.279], [1.474, 10.23, 14.814], [10.024, 3.449, 14.222], [6.906, 8.326, 13.947], [4.715, 3.22, 19.517], [3.429, 6.189, 14.142], [9.695, 4.906, 15.636], [4.81, 5.414, 19.905], [10.269, 7.54, 16.003], [3.006, 2.431, 17.256], [2.652, 8.997, 12.709], [5.823, 8.796, 15.841], [6.334, 0.455, 15.288], [5.968, 3.621, 15.283]]}, "structure_after_r2SCAN": {"cell_angstrom": [10.5, 10.5, 29.0], "elements": "O O O Si O Si Si Si Si O O O Si O O Si O O Si O Si O O Si O Si O Si O Si O O O O O Si O O Si O Si O O O O O O Si O O O O O O O Si O Si Si Si Si O Si O O O O O Si O O O O Hf O Hf Hf O O O O O O O O O Hf Hf O O O Hf O Hf O O O O Hf O Hf O O O Hf O Hf Hf O O O O Hf Hf Hf O Hf Hf O Hf O O O Hf Hf Hf O O O Hf O Hf O O O O O O O O Hf O O O Yb O O O Ba Yb O Yb O O Yb O Yb Ba O O Yb O O", "tags": "1010011110010111110000110000100011111101010100100001000111101011010101002212212212222111212111222221221121112122122111121111221212211121211112221111111111111111111", "positions_angstrom": [[2.355, 4.258, 10.29], [8.64, 5.703, 7.428], [2.011, 9.765, 9.04], [5.654, 4.928, 6.618], [6.681, 10.021, 8.727], [6.145, 1.024, 8.977], [9.957, 3.333, 11.198], [0.996, 6.72, 11.46], [1.29, 4.586, 9.062], [6.353, 4.644, 8.064], [8.553, 8.902, 7.309], [9.021, 4.028, 12.293], [1.719, 0.686, 8.408], [7.768, -0.019, 11.747], [2.256, 7.369, 14.872], [8.426, 0.784, 10.565], [4.21, 9.222, 14.946], [0.9, 3.054, 11.98], [2.967, 1.622, 5.839], [2.766, 3.223, 5.528], [8.082, 9.222, 8.807], [2.188, 3.916, 7.897], [5.022, 7.644, 12.344], [2.095, 2.728, 10.898], [8.873, 7.211, 5.28], [7.969, 4.474, 8.274], [9.904, 9.843, 5.268], [2.728, 4.519, 6.482], [7.492, 6.69, 11.803], [0.227, 0.651, 5.809], [0.451, 7.987, 6.65], [4.494, 1.259, 5.346], [1.637, 1.734, 9.675], [7.377, 1.757, 9.723], [8.147, 5.06, 9.802], [2.688, 8.35, 9.3], [9.567, 1.809, 10.962], [8.055, 7.77, 9.541], [8.563, 2.838, 5.886], [3.262, 2.053, 11.759], [8.208, 5.837, 5.857], [4.849, 1.168, 9.917], [2.876, 1.287, 7.434], [5.734, 2.294, 12.298], [8.455, 3.114, 7.5], [5.592, 3.574, 5.752], [9.955, 6.612, 11.086], [9.53, 8.482, 6.096], [0.432, 0.506, 7.425], [6.58, 5.996, 5.809], [1.726, 0.815, 5.147], [1.72, 7.528, 10.32], [4.114, 5.325, 6.743], [0.811, 6.047, 8.436], [7.326, 1.817, 5.471], [8.4, 6.528, 10.515], [4.731, 10.35, 12.136], [2.726, 8.851, 14.458], [4.111, 8.873, 11.86], [1.43, 6.865, 7.184], [4.735, 1.351, 11.521], [1.761, 5.754, 6.033], [6.4, 7.006, 12.959], [10.42, 3.972, 9.723], [8.563, 4.352, 5.201], [1.699, 5.973, 12.6], [5.712, 1.647, 7.585], [3.984, 8.615, 10.225], [5.797, 2.002, 6.014], [9.12, 10.22, 9.526], [2.737, 7.598, 7.814], [9.898, 2.016, 5.505], [8.428, 2.512, 22.015], [9.901, 9.511, 23.4], [4.249, 4.695, 17.774], [9.903, 2.511, 23.4], [2.064, 7.761, 22.297], [0.863, 9.858, 17.592], [0.697, 4.259, 23.768], [3.177, 6.011, 22.012], [9.064, 2.867, 19.326], [5.898, 6.013, 21.818], [8.756, 0.763, 23.828], [3.505, 4.261, 23.826], [8.426, 6.014, 22.016], [4.954, 6.549, 15.688], [6.988, 2.555, 19.414], [0.709, 6.078, 19.579], [0.696, 7.762, 23.77], [0.761, 3.042, 17.893], [5.897, 9.512, 21.819], [3.89, 1.334, 18.887], [2.788, 4.282, 15.247], [9.405, 3.799, 17.504], [0.65, 2.511, 21.812], [5.945, 0.761, 23.775], [3.179, 2.512, 22.012], [8.756, 7.764, 23.829], [4.651, 2.51, 23.402], [9.113, 1.786, 16.611], [7.314, 0.763, 22.304], [3.504, 0.762, 23.825], [4.496, 9.955, 19.061], [9.473, 9.731, 15.068], [7.316, 4.262, 22.302], [5.871, 5.533, 13.394], [7.918, 7.055, 18.549], [0.602, 9.403, 19.509], [0.648, 9.51, 21.813], [9.399, 5.513, 18.609], [0.648, 6.012, 21.813], [8.757, 4.264, 23.828], [6.325, 9.603, 19.572], [7.312, 7.763, 22.305], [2.066, 4.26, 22.297], [2.173, 1.004, 19.978], [2.478, 4.09, 17.176], [0.204, 0.395, 16.04], [7.174, 7.879, 20.226], [4.648, 9.511, 23.403], [1.768, 7.724, 20.132], [1.507, 5.785, 17.775], [1.635, 4.301, 20.144], [5.976, 5.2, 16.752], [2.065, 0.762, 22.296], [9.902, 6.012, 23.4], [7.562, 6.545, 16.56], [5.946, 4.261, 23.772], [9.865, 7.908, 19.016], [4.649, 6.01, 23.402], [5.9, 2.511, 21.818], [7.116, 1.871, 16.207], [7.221, 0.726, 20.217], [6.966, 4.335, 20.263], [3.504, 7.761, 23.824], [6.155, 1.329, 17.884], [0.696, 0.762, 23.768], [6.113, 6.118, 18.557], [7.051, 8.834, 17.846], [10.084, 0.512, 19.834], [0.423, 2.268, 19.783], [3.176, 9.512, 22.013], [8.425, 9.512, 22.016], [5.944, 7.761, 23.777], [7.886, 10.278, 13.836], [7.33, 3.637, 17.52], [8.204, 2.05, 14.141], [0.971, 1.926, 15.018], [3.564, 1.509, 14.812], [6.925, 3.604, 13.315], [1.712, 9.989, 14.91], [10.106, 3.163, 14.219], [7.005, 8.113, 13.978], [4.87, 2.883, 19.556], [3.573, 5.874, 14.233], [9.784, 4.563, 15.67], [5.003, 5.033, 19.941], [10.444, 7.209, 16.078], [3.178, 2.094, 17.246], [2.743, 8.814, 12.728], [6.004, 8.469, 15.93], [6.516, 0.15, 15.356], [6.072, 3.418, 15.288]]}, "run_times": ["melt and quench of 2 cells with the learned potential PET-MAD, 64 runs (163 atoms): 3,443 to 9,035 s each on 4 vCPUs (AMD EPYC, Intel Xeon).", "r²SCAN relaxation in VASP, 128 runs (163 atoms): 1,469 to 5,126 s each on 16 vCPUs (AMD EPYC, Intel Xeon).", "HSE06 single point in VASP, 4 runs (163 atoms): 1,320 to 2,649 s each on 16 vCPUs (AMD EPYC, Intel Xeon)."]}